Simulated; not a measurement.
{"formula": "Zr2Ti3Ni4", "space_group": "P2_1/c", "property": "orbital make-up of the electronic states", "method": {"name": "r²SCAN, with Löwdin's projections of the states", "program": "our DFT code", "known_error": "In our tests on 61 crystals, our DFT code and VASP agreed within 0.05 eV on a centre and 1 point on a share nine times in ten, but another choice of orbitals often changes a share by 10 to 60% of itself, and typically moves a centre by 0.1 eV, or by 0.3 for an early metal's d and 0.7 for a metal's p."}, "notes": ["Our DFT code projects the states on free atoms' orbitals, made orthogonal by Löwdin's method, and our own script averages over energy, so counts and shares are approximate.", "A shell's centre is the mean energy of the middle 80% of its filled states, over all its element's atoms, and its marks are the means around their 10% and 90% points. Its count includes its share of the bonds, so a formally empty shell has one too.", "Energies are from the Fermi level, and states are counted down to −12 eV, or −17 for Zr 4d and Ti 3d. A shell may have gaps between its marks, so its centre is a mean and needn't be a level. Weight in a distant band can pull a mark far out, and the centre too.", "Densities of states are of both spins, and are converged to about 5%, except beside narrow peaks and in dips. Those at the Fermi level are averaged over about 0.1 eV, so beside a steep edge they take in its tail.", "The rest of the states lies in shells that aren't named, such as most elements' outer s, or in no orbital, as between the atoms. Most metals' empty p shells aren't projected on, so their neighbours' counts and shares take in part of that weight."], "values": {"filled_shells": {"Zr 4d": {"electrons_per_atom": 3.2, "centre_eV": -2.22, "lower_mark_eV": -4.1, "upper_mark_eV": -0.4}, "Ti 3d": {"electrons_per_atom": 2.9, "centre_eV": -1.93, "lower_mark_eV": -3.8, "upper_mark_eV": -0.3}, "Ni 3d": {"electrons_per_atom": 8.8, "centre_eV": -2.59, "lower_mark_eV": -3.5, "upper_mark_eV": -1.5}}, "states_at_the_fermi_level_per_eV_per_atom": 0.89, "mean_states_per_eV_per_atom_in_ranges_from_the_fermi_level": {"−1.5 to 0 eV": 0.81, "−0.3 to 0 eV": 0.87, "0 to 0.3 eV": 0.95, "0 to 1.5 eV": 1.18}, "shares_at_the_fermi_level_percent": {"Ti 3d": 40, "Zr 4d": 22, "Ni 3d": 20, "the rest": 17}, "states_at_the_fermi_level_per_eV_per_atom_of_its_element": {"Zr 4d": 0.88, "Ti 3d": 1.07, "Ni 3d": 0.41}}, "structure": {"cell": {"a": 7.476, "b": 5.996, "c": 6.542, "beta": 109.31}, "sites": [["Zr", "4e", 0.3069, 0.171, 0.4341], ["Ti", "2a", 0, 0, 0], ["Ti", "4e", 0.2617, 0.6706, 0.2746], ["Ni", "4e", -0.0007, 0.1254, 0.6375], ["Ni", "4e", 0.4364, 0.5444, 0.6536]], "relaxed_in": "r²SCAN", "starting_structure": "a calculated one from the Alexandria database"}, "ground_state": {"method": "r²SCAN", "program": "our DFT code", "energy_above_hull_meV_per_atom": 43, "magnetic_order": "none"}, "notes_on_the_results": {"notes": ["Within 1.5 eV of the Fermi level the density of states, per eV and atom and averaged over about 0.1 eV, is highest (1.72) at +0.75 eV. Within 1.5 eV of the Fermi level it is lowest (0.54) at −1.30 eV."]}, "run_times": {"this_property": ["Our DFT code, r²SCAN single point with density of states (18 atoms, 180 k-points, 1,210-point k-mesh for the density of states): 2.7 min on 16 vCPUs (Intel Xeon)."]}}